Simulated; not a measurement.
{"formula": "Ag2HgSnS4", "space_group": "I-42m", "property": "point defect", "of": {"defect": "Sn vacancy"}, "method": {"name": "HSE06 supercell at one k-point, with the atoms held where r²SCAN+rVV10 left them after a search in PBEsol, and corrected for its size", "program": "VASP 6.6.1, with our DFT code for the band gap and the permittivities, and pydefect 0.10.1 for the correction", "known_error": "This sort of defect wasn't checked systematically, but donors' levels deeper than 0.1 eV were 0.3 eV from measured ones on average, and anion vacancies' 0.5 eV."}, "notes": ["Charges from +2 to −4 were calculated, in a supercell of 48 atoms whose images lie 10.8 Å apart. There, at one mean-value k-point, away from Γ, VASP relaxed 44 defect structures with PBEsol, and then, with r²SCAN+rVV10, the best at each charge that the defect held. A relaxation stops, often at its first step in the second functional, once it is predicted to gain under 4 meV more in the first or 8 meV in the second, and that gain is counted. One that runs out of steps may have up to 50 meV left. The size correction (after Kumagai and Oba) uses a static permittivity taken as 10.6 to 15.5 by axis. In our DFT code's perturbation theory with r²SCAN a polar vibration is too near zero in frequency to fix the permittivity, and that vibration is taken as real and very soft. That functional gives this crystal a direct gap of only 0.31 eV, so the permittivity is a rough one, from a coarse k-mesh that avoids the points of high symmetry.", "At a charge of −2 or above, the vacancy's holes can bond the anions around it in many ways. So further starting structures brought those anions together, or moved one towards the empty site. The most promising new structures, if any, were also relaxed in r²SCAN+rVV10, and count where it finds them clearly lower. A still lower one isn't ruled out.", "The remaining notes are on the crystal's structure and ground state.", "r²SCAN+rVV10 puts Cu's and Ag's filled d levels too high, so such a compound's gap is typically 0.6 to 1.1 eV too narrow, and can close."], "caution": "Some of these results are doubtful; see the notes after them.", "structure": {"cell": {"a": 5.719, "c": 11.889}, "sites": [["Ag", "4d", 0, 0.5, 0.25], ["Hg", "2a", 0, 0, 0], ["Sn", "2b", 0, 0, 0.5], ["S", "8i", 0.2385, 0.2385, 0.3772]], "relaxed_in": "r²SCAN+rVV10", "starting_structure": "a calculated one from the Alexandria database"}, "values": {"host_band_gap_eV": 0.95, "stable_charges": null, "transition_levels": [{"charges": "+2/0", "above_valence_band_eV": null, "below_conduction_band_eV": null}]}, "ground_state": {"method": "r²SCAN+rVV10", "program": "our DFT code", "energy_above_hull_meV_per_atom": 21, "magnetic_order": "none"}, "notes_on_the_results": {"notes": ["VASP then ran HSE06 on six of the defect's structures and on the perfect cell, with the atoms held. Those are the states that were stable in r²SCAN or might become so, and the hybrid hasn't tested any other charge. The valence-band top is the perfect cell's highest level, moved by r²SCAN's step from its k-point to the true top, and the gap of 1.0 eV is HSE06's by our DFT code. These values leave out spin–orbit coupling, which narrows the ground state's gap by 0.03 eV.", "As the Fermi level rises through the gap, the defect's charge seems to go from +2 to 0. (+2/0) isn't settled: at a charge of +1, the study in r²SCAN, with self-interaction taken out, traps its electron, and the hybrid binds it less than that study does, and by under 0.6 eV if at all, on a structure from that study. Whatever that state's energy, the charges +2 and 0 cross 0.76 eV above the valence-band top and 0.20 eV below the conduction-band bottom. The charge of 0 may not be stable at all, since the state at a charge of +1 may lie lower. No negative state was found to be stable in the gap (though the crossing (0/−1) lies only 0.23 eV inside the conduction band).", "Counting from the valence-band top, the study from r²SCAN+rVV10's energies, in the same gap, has (+2/0) at 0.58 eV.", "At a charge of 0, one S atom nearby moves 2.3 Å, into the empty site, and then has 2 S at 2.07 Å. At a charge of +2, one S atom nearby moves 2.5 Å, into the empty site, and then has 3 S at 2.06 to 2.12 Å.", "These further numbers aren't settled. A state at a charge of +1 isn't counted, since a carrier is bound less than in r²SCAN with its self-interaction taken out. If it is counted, then by HSE06's own states, at +2, +1, 0, −1 and −2, the metastable (+2/+1) lies 0.17 eV below the conduction-band bottom.", "At a charge of +2 it has in effect become S on Sn's site beside a vacancy of S. No barrier to that change was calculated, so a plain vacancy may persist, with other levels. Only the nearest neighbours are listed, so longer bonds may be left out.", "Another form of this crystal is 3 meV per atom lower, so this one may be unstable to a distortion that this supercell can't hold."]}, "run_times": {"this_property": ["Our DFT code, r²SCAN single point, 2 runs (8 atoms): 8 s (75 k-points) and 12 s (200 k-points) on 4 vCPUs (AMD EPYC).", "Our DFT code, r²SCAN single point with band energies, 3 runs (8 atoms): from 8 s (5×5×5 k-mesh, bands at 4 k-points) to 20 s (147 k-points, bands at 70 k-points) on 4 vCPUs (AMD EPYC), summing to 38 s.", "Our DFT code, HSE06 single point with band energies (8 atoms, 75 k-points, bands at 2 k-points): 48 s on 16 vCPUs (AMD EPYC).", "Our DFT code, HSE06 single point (8 atoms, 75 k-points): 25 s on 16 vCPUs (AMD EPYC).", "Our DFT code, r²SCAN DFPT permittivity and Born charges with their ground state (8 atoms, 75 k-points): 7.8 min on 4 vCPUs (AMD EPYC).", "Our DFT code, r²SCAN DFPT Γ-point phonons with their ground state (8 atoms, 75 k-points): 7.5 min on 16 vCPUs (AMD EPYC).", "pydefect, finite-size charge corrections, 54 runs: 1 to 4 s each on 4 vCPUs, summing to 2.3 min.", "Its runs, timed or not, include those on the perfect crystal, and the semilocal search for the defect's structures."]}}